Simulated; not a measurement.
{"material": "amorphous Zr₀.₈Si₀.₂O₂ on InP", "family": "amorphous insulators on silicon, germanium and other cubic channels", "design": {"channel": "InP", "host": "Zr", "guest": "Si", "share": 0.2, "nitrogen": 0}, "what": "one periodic stack of amorphous Zr₀.₈Si₀.₂O₂ and InP(001), with two interfaces", "formula": "In48Zr36O102P40Si9", "method": "A stack is periodic, with two abrupt interfaces on InP(001), and has no native oxide, interlayer, hydrogen or fixed charge. Both of the channel's faces end in In. The insulator has just enough extra anions to take the electrons of the faces' cut bonds. The insulator was melted and quenched between the faces by the learned potential PET-MAD, with every mass set to 25 u, under restraints that keep the channel whole, its back bonds free of anions, the anions apart and the film unpolarised. Then r²SCAN relaxed it for up to about eight steps at one k-point, with the channel's inner planes held, and lined up the two sides by the potentials at their atoms. The insulator's edges are medians over 6 cells of the glass alone, which PET-MAD quenched and r²SCAN relaxed. They are from PBE0 with 1/ε∞ of exact exchange, in one snapshot of PET-MAD's zero-point and 300 K vibrations. The channel's edges are HSE06's at r²SCAN's lattice, with the valence edge raised as spin–orbit coupling raises r²SCAN's. The code is our DFT code, but for the channel's lattice and spin–orbit shift and the glass's ε∞, which are VASP's.", "check_against_measurements": {"summary": "This method failed its check, against internal photoemission from one group on 12 channels and photoemission from seven groups on silicon. Between channels, a change in the insulator's conduction edge over the channel's valence edge was 0.68 eV off (root mean square), where 0.5 was allowed and predicting no change gives 0.70. A change of insulator was 0.69 eV off for electrons, against 0.64, and 0.87 for holes, against 0.92. Without silica, both were about twice as far off as predicting no change. Against internal photoemission, the conduction edges of insulators other than silica lay 0.5 eV too low on silicon, on average, and 0.5 eV too high on germanium. Barriers for holes were 0.7 eV too high on average, and Al₂O₃'s and HfO₂'s on silicon 0.9 to 2.3 eV too high. Nine of the alloy channels weren't compared, SiGe among them. The channel's gap, which the barrier for electrons subtracts, is unchecked, as are the density, the permittivity and the bonds.", "properties": {}}, "caveats": ["The potential feels no long-range field, and it sets where the ions near the interface end up, and so the interface's dipole. Melting eight pairs again in r²SCAN moved their mean barriers by up to 0.7 eV, and the standard errors leave that out.", "A stack has a gap if r²SCAN gives it over 0.3 eV at its one k-point. The others are averaged in, and the mean is unsound if they are the majority.", "By our own rule, a cell is partly crystallised if its cations' strongest Bragg peak is over half a perfect crystal's. Glassy ones have 0.15 to 0.4 of it, and some lie between.", "The hybrid's gaps of these glasses can miss those of real films by about 2 eV either way. Silica's is 9.9 eV against a measured 8.9 (Afanas'ev and Stesmans, 2000)."], "this_stack": {"electron_barrier_ev": 2.347, "hole_barrier_ev": 2.426, "r2scan_gap_at_one_k_point_ev": 1.875}, "mean_of_all_stacks": {"electron_barrier_ev": 2.471, "hole_barrier_ev": 2.301, "percent_with_a_gap": 100.0}, "partly_crystallised": false, "strongest_bragg_peak_of_the_cations": 0.285, "mean_atom_of_the_channel_faces": {"bonds_to_insulator_anions": 2.5, "bonds_to_insulator_cations": 0.188, "bonds_along_the_face": 0.0, "share_with_under_four_bonds": 0.0}, "largest_force_left_ev_angstrom": 0.088, "quench_ps": 13.8, "structure_from_learned_potential": {"lattice_angstrom": [[11.81, 0.0, 0.0], [0.0, 11.81, 0.0], [0.0, 0.0, 32.407]], "sites_fractional": [["In", 0.0203, 0.0151, 0.4514], ["In", 0.2632, 0.2435, 0.4738], ["In", 0.04, 0.5357, 0.4517], ["In", 0.2803, 0.7688, 0.4474], ["In", 0.503, 0.0245, 0.4587], ["In", 0.7398, 0.242, 0.4584], ["In", 0.4749, 0.4759, 0.4439], ["In", 0.7234, 0.7384, 0.4584], ["P", 0.1365, 0.3704, 0.4162], ["P", 0.3724, 0.1388, 0.4136], ["P", 0.1319, 0.8797, 0.4076], ["P", 0.3833, 0.6283, 0.4031], ["P", 0.6286, 0.3673, 0.4077], ["P", 0.8788, 0.1315, 0.4114], ["P", 0.6288, 0.8876, 0.412], ["P", 0.879, 0.635, 0.4118], ["In", 0.0056, 0.2583, 0.3666], ["In", 0.257, 0.0088, 0.3647], ["In", 0.0016, 0.7538, 0.3639], ["In", 0.247, 0.4962, 0.3646], ["In", 0.4989, 0.2487, 0.3635], ["In", 0.7564, 0.004, 0.3653], ["In", 0.5121, 0.7606, 0.3633], ["In", 0.7553, 0.5028, 0.3656], ["P", 0.125, 0.125, 0.3189], ["P", 0.375, 0.375, 0.3189], ["P", 0.125, 0.625, 0.3189], ["P", 0.375, 0.875, 0.3189], ["P", 0.625, 0.125, 0.3189], ["P", 0.875, 0.375, 0.3189], ["P", 0.625, 0.625, 0.3189], ["P", 0.875, 0.875, 0.3189], ["In", 0.0, 0.0, 0.2733], ["In", 0.25, 0.25, 0.2733], ["In", 0.0, 0.5, 0.2733], ["In", 0.25, 0.75, 0.2733], ["In", 0.5, 0.0, 0.2733], ["In", 0.75, 0.25, 0.2733], ["In", 0.5, 0.5, 0.2733], ["In", 0.75, 0.75, 0.2733], ["P", 0.125, 0.375, 0.2278], ["P", 0.375, 0.125, 0.2278], ["P", 0.125, 0.875, 0.2278], ["P", 0.375, 0.625, 0.2278], ["P", 0.625, 0.375, 0.2278], ["P", 0.875, 0.125, 0.2278], ["P", 0.625, 0.875, 0.2278], ["P", 0.875, 0.625, 0.2278], ["In", 0.0, 0.25, 0.1822], ["In", 0.25, 0.0, 0.1822], ["In", 0.0, 0.75, 0.1822], ["In", 0.25, 0.5, 0.1822], ["In", 0.5, 0.25, 0.1822], ["In", 0.75, 0.0, 0.1822], ["In", 0.5, 0.75, 0.1822], ["In", 0.75, 0.5, 0.1822], ["P", 0.125, 0.125, 0.1367], ["P", 0.375, 0.375, 0.1367], ["P", 0.125, 0.625, 0.1367], ["P", 0.375, 0.875, 0.1367], ["P", 0.625, 0.125, 0.1367], ["P", 0.875, 0.375, 0.1367], ["P", 0.625, 0.625, 0.1367], ["P", 0.875, 0.875, 0.1367], ["In", 0.0038, 0.9973, 0.0912], ["In", 0.2522, 0.2468, 0.0886], ["In", 0.9979, 0.5016, 0.0894], ["In", 0.2537, 0.7463, 0.0913], ["In", 0.4965, 0.0044, 0.0914], ["In", 0.7527, 0.2493, 0.0909], ["In", 0.502, 0.4978, 0.0913], ["In", 0.755, 0.7466, 0.0916], ["P", 0.1151, 0.3667, 0.0444], ["P", 0.39, 0.1321, 0.0412], ["P", 0.1364, 0.8788, 0.0474], ["P", 0.3775, 0.6203, 0.0465], ["P", 0.6354, 0.3826, 0.0455], ["P", 0.8797, 0.1237, 0.0466], ["P", 0.6269, 0.8764, 0.0492], ["P", 0.883, 0.637, 0.042], ["In", 0.993, 0.2452, 0.9948], ["In", 0.2569, 0.0064, 0.0006], ["In", 0.0322, 0.7521, 0.9979], ["In", 0.2492, 0.4913, 0.005], ["In", 0.5261, 0.2594, 0.9954], ["In", 0.746, 0.0034, 0.0056], ["In", 0.4987, 0.7603, 0.0051], ["In", 0.7394, 0.525, 0.0002], ["O", 0.9782, 0.4632, 0.7043], ["O", 0.3922, 0.3518, 0.6082], ["O", 0.2571, 0.4218, 0.6932], ["O", 0.7644, 0.9478, 0.9443], ["O", 0.727, 0.527, 0.5722], ["O", 0.2244, 0.4511, 0.938], ["O", 0.3721, 0.1752, 0.832], ["O", 0.3798, 0.3602, 0.9803], ["O", 0.0085, 0.2345, 0.7134], ["O", 0.4995, 0.7646, 0.6466], ["O", 0.5847, 0.2501, 0.8337], ["Zr", 0.3866, 0.6575, 0.5966], ["Zr", 0.1176, 0.8944, 0.7335], ["O", 0.2372, 0.0065, 0.7377], ["O", 0.2936, 0.2004, 0.7142], ["Zr", 0.3651, 0.8811, 0.6609], ["O", 0.0175, 0.1178, 0.635], ["Zr", 0.673, 0.0909, 0.8166], ["O", 0.2332, 0.5556, 0.861], ["O", 0.1705, 0.6495, 0.4736], ["O", 0.2099, 0.8243, 0.7887], ["O", 0.593, 0.5462, 0.8702], ["O", 0.39, 0.8796, 0.4753], ["Zr", 0.9072, 0.1048, 0.7376], ["O", 0.1475, 0.1123, 0.4879], ["Zr", 0.7607, 0.2071, 0.931], ["O", 0.6003, 0.3072, 0.9346], ["Zr", 0.1225, 0.8626, 0.6075], ["Zr", 0.6228, 0.1224, 0.5509], ["O", 0.9771, 0.4861, 0.9068], ["O", 0.8221, 0.1098, 0.7921], ["O", 0.315, 0.2365, 0.5382], ["Zr", 0.8834, 0.836, 0.9178], ["Zr", 0.4371, 0.382, 0.5396], ["O", 0.6405, 0.9421, 0.841], ["O", 0.5329, 0.7401, 0.5739], ["O", 0.7508, 0.9049, 0.7282], ["O", 0.6375, 0.9809, 0.6478], ["O", 0.9268, 0.1567, 0.9372], ["O", 0.427, 0.4313, 0.9043], ["Zr", 0.6256, 0.9484, 0.9012], ["Zr", 0.5265, 0.6262, 0.6891], ["O", 0.012, 0.0034, 0.7063], ["O", 0.4456, 0.407, 0.8281], ["O", 0.7739, 0.1314, 0.7051], ["O", 0.3637, 0.7111, 0.8199], ["O", 0.4322, 0.5222, 0.7258], ["O", 0.3583, 0.8513, 0.9829], ["O", 0.578, 0.0796, 0.7636], ["O", 0.9784, 0.7893, 0.6365], ["O", 0.3497, 0.7536, 0.7043], ["Zr", 0.0601, 0.0427, 0.9295], ["O", 0.4499, 0.0406, 0.5251], ["O", 0.641, 0.536, 0.6612], ["O", 0.192, 0.9426, 0.663], ["Zr", 0.6181, 0.6674, 0.9176], ["Zr", 0.6127, 0.6152, 0.5366], ["O", 0.4551, 0.9992, 0.6982], ["O", 0.3677, 0.5692, 0.6502], ["Zr", 0.23, 0.4396, 0.6323], ["Si", 0.7567, 0.7742, 0.712], ["O", 0.4406, 0.6783, 0.9014], ["O", 0.9922, 0.9816, 0.5126], ["Si", 0.3352, 0.8482, 0.8115], ["O", 0.857, 0.3609, 0.9634], ["Zr", 0.4599, 0.8628, 0.5333], ["Zr", 0.6367, 0.8505, 0.6106], ["O", 0.7584, 0.7836, 0.6601], ["O", 0.2001, 0.5656, 0.7637], ["Zr", 0.3902, 0.0774, 0.7479], ["Zr", 0.3119, 0.0909, 0.8838], ["Si", 0.0828, 0.0707, 0.5317], ["O", 0.6386, 0.7131, 0.7233], ["O", 0.4796, 0.5323, 0.5711], ["O", 0.9905, 0.9139, 0.9618], ["O", 0.6063, 0.6347, 0.9785], ["O", 0.698, 0.1138, 0.8856], ["Zr", 0.4063, 0.5626, 0.8593], ["Zr", 0.7515, 0.4448, 0.626], ["Zr", 0.1852, 0.6552, 0.813], ["Zr", 0.0924, 0.9125, 0.8376], ["O", 0.8686, 0.3245, 0.6552], ["O", 0.3942, 0.9344, 0.5973], ["Si", 0.8548, 0.4445, 0.9212], ["O", 0.1297, 0.6094, 0.9813], ["O", 0.7815, 0.7702, 0.5859], ["Zr", 0.1649, 0.64, 0.5359], ["Zr", 0.8574, 0.4777, 0.5296], ["O", 0.9739, 0.7037, 0.9355], ["Si", 0.4552, 0.2747, 0.8153], ["O", 0.6144, 0.9445, 0.5599], ["O", 0.6284, 0.3345, 0.6158], ["O", 0.4526, 0.9977, 0.8999], ["O", 0.7773, 0.3604, 0.8896], ["Zr", 0.9916, 0.6239, 0.6872], ["O", 0.4483, 0.2598, 0.7661], ["Zr", 0.1487, 0.12, 0.6735], ["Zr", 0.2598, 0.6074, 0.7063], ["O", 0.4985, 0.1587, 0.6009], ["Zr", 0.3537, 0.8371, 0.9216], ["O", 0.8743, 0.6014, 0.6373], ["O", 0.9661, 0.9372, 0.8803], ["O", 0.083, 0.7619, 0.5608], ["O", 0.6505, 0.11, 0.4868], ["Zr", 0.3383, 0.0991, 0.5778], ["O", 0.1701, 0.0053, 0.5648], ["O", 0.2416, 0.9868, 0.9344], ["O", 0.0198, 0.5348, 0.5177], ["O", 0.2558, 0.7704, 0.6216], ["O", 0.5446, 0.8253, 0.9373], ["O", 0.7634, 0.5447, 0.9342], ["O", 0.2635, 0.1433, 0.6298], ["O", 0.8296, 0.3601, 0.4904], ["O", 0.2433, 0.5354, 0.5779], ["Zr", 0.6454, 0.0237, 0.7063], ["Si", 0.5047, 0.2818, 0.6254], ["Zr", 0.3925, 0.3456, 0.7153], ["O", 0.7662, 0.6141, 0.5016], ["O", 0.1415, 0.5743, 0.6576], ["O", 0.7288, 0.7797, 0.8948], ["O", 0.0912, 0.3363, 0.6465], ["O", 0.4963, 0.2768, 0.6753], ["O", 0.1412, 0.0662, 0.8705], ["O", 0.3131, 0.2385, 0.9147], ["O", 0.0281, 0.9572, 0.7848], ["O", 0.8833, 0.3809, 0.5804], ["Si", 0.987, 0.342, 0.681], ["O", 0.4097, 0.9359, 0.7875], ["Si", 0.3328, 0.3653, 0.9328], ["O", 0.2865, 0.9025, 0.8552], ["O", 0.0627, 0.7403, 0.8421], ["Zr", 0.9173, 0.2144, 0.5976], ["O", 0.1126, 0.7268, 0.7149], ["O", 0.8726, 0.7079, 0.7217], ["Zr", 0.1172, 0.5981, 0.9193], ["O", 0.0264, 0.1809, 0.5524], ["O", 0.775, 0.1465, 0.576], ["O", 0.6663, 0.1439, 0.9783], ["O", 0.5456, 0.4986, 0.5004], ["Si", 0.8533, 0.7355, 0.6258], ["O", 0.1222, 0.127, 0.9791], ["O", 0.2177, 0.7373, 0.916], ["O", 0.5841, 0.7596, 0.4997], ["O", 0.356, 0.3943, 0.4819], ["O", 0.5613, 0.2796, 0.5343], ["Zr", 0.5959, 0.3785, 0.8803], ["O", 0.3249, 0.7291, 0.5399]]}, "structure_after_r2scan": {"lattice_angstrom": [[11.81, 0.0, 0.0], [0.0, 11.81, 0.0], [0.0, 0.0, 32.407]], "sites_fractional": [["In", 0.0121, 0.0105, 0.4513], ["In", 0.2474, 0.2407, 0.4729], ["In", 0.0275, 0.5363, 0.4525], ["In", 0.2705, 0.7644, 0.4474], ["In", 0.4907, 0.0227, 0.4591], ["In", 0.7312, 0.2385, 0.4591], ["In", 0.466, 0.4689, 0.4429], ["In", 0.712, 0.7429, 0.4594], ["P", 0.1265, 0.3713, 0.417], ["P", 0.364, 0.139, 0.4135], ["P", 0.1259, 0.8783, 0.4073], ["P", 0.3781, 0.6268, 0.4037], ["P", 0.624, 0.3653, 0.4078], ["P", 0.8725, 0.13, 0.412], ["P", 0.6207, 0.8897, 0.4125], ["P", 0.8701, 0.6376, 0.4125], ["In", 0.0016, 0.2553, 0.3667], ["In", 0.2541, 0.0061, 0.3647], ["In", 0.9976, 0.75, 0.3638], ["In", 0.243, 0.4934, 0.365], ["In", 0.4957, 0.2456, 0.3636], ["In", 0.7529, 0.0016, 0.3652], ["In", 0.5088, 0.7579, 0.3637], ["In", 0.7528, 0.5012, 0.3659], ["P", 0.125, 0.125, 0.3189], ["P", 0.375, 0.375, 0.3189], ["P", 0.125, 0.625, 0.3189], ["P", 0.375, 0.875, 0.3189], ["P", 0.625, 0.125, 0.3189], ["P", 0.875, 0.375, 0.3189], ["P", 0.625, 0.625, 0.3189], ["P", 0.875, 0.875, 0.3189], ["In", 0.0, 0.0, 0.2733], ["In", 0.25, 0.25, 0.2733], ["In", 0.0, 0.5, 0.2733], ["In", 0.25, 0.75, 0.2733], ["In", 0.5, 0.0, 0.2733], ["In", 0.75, 0.25, 0.2733], ["In", 0.5, 0.5, 0.2733], ["In", 0.75, 0.75, 0.2733], ["P", 0.125, 0.375, 0.2278], ["P", 0.375, 0.125, 0.2278], ["P", 0.125, 0.875, 0.2278], ["P", 0.375, 0.625, 0.2278], ["P", 0.625, 0.375, 0.2278], ["P", 0.875, 0.125, 0.2278], ["P", 0.625, 0.875, 0.2278], ["P", 0.875, 0.625, 0.2278], ["In", 0.0, 0.25, 0.1822], ["In", 0.25, 0.0, 0.1822], ["In", 0.0, 0.75, 0.1822], ["In", 0.25, 0.5, 0.1822], ["In", 0.5, 0.25, 0.1822], ["In", 0.75, 0.0, 0.1822], ["In", 0.5, 0.75, 0.1822], ["In", 0.75, 0.5, 0.1822], ["P", 0.125, 0.125, 0.1367], ["P", 0.375, 0.375, 0.1367], ["P", 0.125, 0.625, 0.1367], ["P", 0.375, 0.875, 0.1367], ["P", 0.625, 0.125, 0.1367], ["P", 0.875, 0.375, 0.1367], ["P", 0.625, 0.625, 0.1367], ["P", 0.875, 0.875, 0.1367], ["In", 0.0037, 0.9966, 0.0912], ["In", 0.2519, 0.2463, 0.0886], ["In", 0.9979, 0.5006, 0.0895], ["In", 0.254, 0.7455, 0.0909], ["In", 0.4967, 0.0035, 0.0914], ["In", 0.7519, 0.2491, 0.0908], ["In", 0.5009, 0.4981, 0.0908], ["In", 0.7548, 0.746, 0.0918], ["P", 0.1112, 0.3619, 0.0446], ["P", 0.3872, 0.1289, 0.0413], ["P", 0.1334, 0.8756, 0.0469], ["P", 0.3733, 0.6163, 0.045], ["P", 0.6314, 0.3789, 0.0448], ["P", 0.8784, 0.1221, 0.0464], ["P", 0.6255, 0.874, 0.0494], ["P", 0.8801, 0.634, 0.0421], ["In", 0.9899, 0.2408, 0.9939], ["In", 0.2531, 0.0033, 0.0005], ["In", 0.0308, 0.7444, 0.998], ["In", 0.2431, 0.485, 0.0039], ["In", 0.521, 0.2544, 0.9952], ["In", 0.7458, 0.9998, 0.0057], ["In", 0.4966, 0.7584, 0.0053], ["In", 0.7362, 0.5213, 0.0005], ["O", 0.9545, 0.4709, 0.7036], ["O", 0.3708, 0.3502, 0.6063], ["O", 0.229, 0.4133, 0.6912], ["O", 0.7562, 0.9392, 0.9449], ["O", 0.7064, 0.528, 0.5717], ["O", 0.2142, 0.4395, 0.9374], ["O", 0.3649, 0.1548, 0.8283], ["O", 0.3686, 0.3473, 0.9802], ["O", 0.9856, 0.2451, 0.7108], ["O", 0.4757, 0.7438, 0.6438], ["O", 0.5752, 0.2371, 0.8329], ["Zr", 0.3673, 0.6553, 0.5973], ["Zr", 0.0985, 0.8926, 0.7392], ["O", 0.2053, 0.0053, 0.7609], ["O", 0.26, 0.1894, 0.718], ["Zr", 0.366, 0.8806, 0.6625], ["O", 0.9898, 0.1188, 0.6386], ["Zr", 0.6676, 0.0831, 0.8161], ["O", 0.2288, 0.5392, 0.8616], ["O", 0.1561, 0.6517, 0.4748], ["O", 0.2012, 0.8013, 0.7913], ["O", 0.5855, 0.535, 0.8707], ["O", 0.375, 0.8801, 0.4758], ["Zr", 0.8718, 0.1183, 0.7266], ["O", 0.1311, 0.1103, 0.4893], ["Zr", 0.7555, 0.2001, 0.9309], ["O", 0.592, 0.2964, 0.9344], ["Zr", 0.1133, 0.8654, 0.6115], ["Zr", 0.6029, 0.1216, 0.5512], ["O", 0.9683, 0.4787, 0.9047], ["O", 0.8066, 0.1127, 0.7831], ["O", 0.2963, 0.2351, 0.5375], ["Zr", 0.8752, 0.825, 0.9194], ["Zr", 0.419, 0.3812, 0.5388], ["O", 0.6379, 0.9345, 0.8405], ["O", 0.5141, 0.7394, 0.5729], ["O", 0.7156, 0.9022, 0.7301], ["O", 0.5545, 0.9413, 0.6565], ["O", 0.9201, 0.1464, 0.9366], ["O", 0.4219, 0.4266, 0.9071], ["Zr", 0.6205, 0.9399, 0.9009], ["Zr", 0.501, 0.6183, 0.6907], ["O", 0.9976, 0.0121, 0.7136], ["O", 0.4349, 0.3902, 0.8318], ["O", 0.7304, 0.1174, 0.6952], ["O", 0.3572, 0.6912, 0.8202], ["O", 0.4077, 0.51, 0.7252], ["O", 0.3552, 0.8504, 0.9836], ["O", 0.558, 0.0753, 0.7679], ["O", 0.9612, 0.7948, 0.6389], ["O", 0.3429, 0.7437, 0.7051], ["Zr", 0.0522, 0.0334, 0.9294], ["O", 0.4348, 0.0407, 0.5256], ["O", 0.6191, 0.5351, 0.6608], ["O", 0.184, 0.9509, 0.67], ["Zr", 0.612, 0.6582, 0.9179], ["Zr", 0.5934, 0.6148, 0.5354], ["O", 0.4137, 0.0, 0.7076], ["O", 0.3424, 0.561, 0.6497], ["Zr", 0.2066, 0.4389, 0.6307], ["Si", 0.7322, 0.7742, 0.7125], ["O", 0.4354, 0.6695, 0.9021], ["O", 0.9773, 0.976, 0.5123], ["Si", 0.3272, 0.8283, 0.8128], ["O", 0.8525, 0.3524, 0.9619], ["Zr", 0.4395, 0.8634, 0.5338], ["Zr", 0.6123, 0.8395, 0.6115], ["O", 0.7393, 0.7931, 0.6605], ["O", 0.182, 0.5548, 0.7618], ["Zr", 0.3573, 0.0718, 0.7592], ["Zr", 0.3043, 0.0783, 0.8839], ["Si", 0.0635, 0.0673, 0.5324], ["O", 0.6174, 0.7056, 0.7225], ["O", 0.4585, 0.5329, 0.5701], ["O", 0.9829, 0.9065, 0.9629], ["O", 0.6035, 0.6306, 0.979], ["O", 0.6941, 0.1062, 0.8847], ["Zr", 0.401, 0.5529, 0.8606], ["Zr", 0.727, 0.4463, 0.626], ["Zr", 0.1765, 0.6339, 0.8137], ["Zr", 0.0876, 0.8881, 0.8408], ["O", 0.8411, 0.3282, 0.656], ["O", 0.3657, 0.9364, 0.5978], ["Si", 0.8471, 0.4368, 0.9202], ["O", 0.1202, 0.598, 0.9805], ["O", 0.7641, 0.7744, 0.5865], ["Zr", 0.1439, 0.6456, 0.5371], ["Zr", 0.8394, 0.4789, 0.5298], ["O", 0.9674, 0.6947, 0.9364], ["Si", 0.4462, 0.262, 0.815], ["O", 0.5929, 0.9461, 0.5653], ["O", 0.6046, 0.334, 0.6169], ["O", 0.4478, 0.9903, 0.8994], ["O", 0.7676, 0.3526, 0.8893], ["Zr", 0.9726, 0.6317, 0.687], ["O", 0.4283, 0.2573, 0.766], ["Zr", 0.1295, 0.1225, 0.6746], ["Zr", 0.2386, 0.6056, 0.7051], ["O", 0.4772, 0.1561, 0.6019], ["Zr", 0.3492, 0.8273, 0.9227], ["O", 0.8545, 0.6081, 0.6375], ["O", 0.9598, 0.9223, 0.8816], ["O", 0.0688, 0.7683, 0.565], ["O", 0.6376, 0.1089, 0.488], ["Zr", 0.3164, 0.1019, 0.5785], ["O", 0.1501, 0.0065, 0.5667], ["O", 0.2365, 0.9803, 0.9344], ["O", 0.0008, 0.5399, 0.5185], ["O", 0.2421, 0.7711, 0.6264], ["O", 0.5386, 0.8176, 0.9374], ["O", 0.7574, 0.5373, 0.9343], ["O", 0.2362, 0.1542, 0.629], ["O", 0.8183, 0.3614, 0.4902], ["O", 0.221, 0.5375, 0.5772], ["Zr", 0.6035, 0.0161, 0.7102], ["Si", 0.4807, 0.2808, 0.6255], ["Zr", 0.36, 0.3348, 0.7154], ["O", 0.7471, 0.6137, 0.5009], ["O", 0.12, 0.5753, 0.6573], ["O", 0.7209, 0.7722, 0.895], ["O", 0.0593, 0.3461, 0.6421], ["O", 0.465, 0.2705, 0.675], ["O", 0.1353, 0.0496, 0.87], ["O", 0.309, 0.231, 0.9116], ["O", 0.0043, 0.9027, 0.7902], ["O", 0.86, 0.3796, 0.5803], ["Si", 0.9626, 0.3521, 0.6791], ["O", 0.4026, 0.9161, 0.7892], ["Si", 0.3243, 0.3562, 0.9325], ["O", 0.2818, 0.8826, 0.8571], ["O", 0.0661, 0.7145, 0.851], ["Zr", 0.8958, 0.2151, 0.5983], ["O", 0.0979, 0.7281, 0.7151], ["O", 0.851, 0.7129, 0.7216], ["Zr", 0.1088, 0.591, 0.9177], ["O", 0.0027, 0.1756, 0.5532], ["O", 0.7535, 0.145, 0.5783], ["O", 0.6633, 0.1385, 0.9784], ["O", 0.5302, 0.4951, 0.5002], ["Si", 0.8362, 0.7425, 0.6266], ["O", 0.117, 0.1218, 0.9776], ["O", 0.2162, 0.726, 0.9199], ["O", 0.5679, 0.7619, 0.4997], ["O", 0.3441, 0.3898, 0.4804], ["O", 0.5433, 0.2788, 0.5352], ["Zr", 0.5851, 0.3676, 0.8804], ["O", 0.3053, 0.7338, 0.5416]]}, "definitions": "The barrier for holes is the channel's valence edge less the insulator's, and that for electrons is the insulator's conduction edge less the channel's. By our own rule, the glass's valence edge passes over one filled level for every 20 anions, which in oxides usually puts it 0.2 to 0.7 eV under the highest, and with nitrogen can put it further. Its conduction edge passes over up to as many empty levels that are spread over fewer than ten atoms.", "run_times": ["r²SCAN and HSE06 on the channel's crystal in our DFT code (8 atoms): 28 s on 16 vCPUs (AMD EPYC).", "melt, quench and vibrations of the glass with PET-MAD, 6 runs (105 atoms): 1,976 to 2,163 s each on 4 vCPUs (AMD EPYC).", "r²SCAN relaxation of the glass in our DFT code, 6 runs (105 atoms): 172 to 545 s each on 16 vCPUs (AMD EPYC, Intel Xeon).", "levels of the glass in our DFT code, once with HSE06 and twice with dielectric-dependent PBE0, 6 runs (105 atoms): 219 to 463 s each on 16 vCPUs (AMD EPYC, Intel Xeon).", "melt and quench of the insulator on the channel with PET-MAD, 10 runs (235 atoms): 772 to 1,192 s each on 16 vCPUs (AMD EPYC, Intel Xeon).", "r²SCAN relaxation of the stack in our DFT code, 10 runs (235 atoms): 245 to 734 s each on 16 vCPUs (AMD EPYC, Intel Xeon)."]}